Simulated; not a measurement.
{"formula": "K3Ac2BiSe6", "space_group": "C2/m", "property": "relaxed structure and formation energy", "method": {"name": "r²SCAN+rVV10", "program": "dft", "known_error": "On compounds with a large volume per atom in our tests, it missed measured formation enthalpies by 0.06 eV per atom and volumes by 1.7% on average."}, "notes": ["A learned potential took the relaxation's first steps, and DFT finished it. No distortion of lower symmetry was looked for, except any that an order of spins or orbitals brings, so the crystal may be unstable against one.", "The values with spin–orbit coupling rest on a further run, with no atom moved. All the others leave it out. In our tests on four compounds of Pb, formation energies lay 0.12 eV per atom below measured enthalpies on average without the coupling, and 0.03 below with it.", "The hull is built from a list of measured and predicted phases of these elements, in the same method. Most of those were relaxed by a learned potential and then loosely by DFT, which in a few left the potential's cell as it was.", "Without spin–orbit coupling, which lowers free atoms of Tl, Pb, Bi and Po, the cohesive energy is too high.", "A label such as K1 counts that element's sites, in the structure's order.", "The formation energy is relative to bcc K, rhombohedral Bi, fcc Ac and trigonal Se.", "Our list of phases has no other structure of this formula, so none was compared.", "Actinium has no stable isotope, so this crystal is radioactive.", "Without spin–orbit coupling, the gap in r²SCAN+rVV10 of a compound of Pb, Bi or Po can be far wider than the real one, as it is in PbTe and Bi₂Te₃.", "With spin–orbit coupling a gap in r²SCAN+rVV10 is usually too narrow, so it needn't be nearer the real one than the gap without."], "values": {"formation_energy_eV_per_atom": -1.7, "energy_above_hull_meV_per_atom": 6, "cohesive_energy_eV_per_atom": 4.13, "band_gap_eV": 3.13, "gap_is_direct": false, "least_direct_gap_eV": 3.23, "density_g_per_cm3": 5.32, "volume_Å3_per_atom": 32.64, "magnetic_order": "none", "formation_energy_with_spin_orbit_eV_per_atom": -1.673, "band_gap_with_spin_orbit_eV": 2.39, "least_direct_gap_with_spin_orbit_eV": 2.42, "dimensions_of_bonding": 3, "is_polar": false, "nearest_neighbours_Å": {"Bi–Se": 2.99, "Ac–Se": 3.1, "K–Se": 3.3}, "neighbours": {"K1": "6 Se (4 at 3.30 and 2 at 3.41 Å) [KSe₆ octahedron, angles 81 to 99°]", "K2": "6 Se (4 at 3.30 and 2 at 3.41 Å) [KSe₆ octahedron, angles 81 to 97°]", "Bi": "6 Se at 2.99 Å [BiSe₆ octahedron]", "Ac": "6 Se (2 at 3.10 and 4 at 3.11 Å) [AcSe₆ octahedron, angles 84 to 94°]", "Se1": "1 Bi at 2.99 Å, 2 Ac at 3.10 Å and 3 K (2 at 3.30 and 1 at 3.41 Å)", "Se2": "1 Bi at 2.99 Å, 2 Ac at 3.11 Å and 3 K (2 at 3.30 and 1 at 3.41 Å)"}, "lowest_mixture_of_other_formulas": [{"formula": "KAcSe2", "space_group": "R-3m", "share_of_atoms": 0.667, "formation_energy_eV_per_atom": -2.096, "structure_is_by_analogy": true}, {"formula": "KBiSe2", "space_group": "R-3m", "share_of_atoms": 0.333, "formation_energy_eV_per_atom": -0.928}], "energy_above_that_mixture_meV_per_atom": 6}, "structure": {"cell": {"a": 7.715, "b": 13.362, "c": 8.024, "beta": 108.72}, "sites": [["K", "2a", 0, 0, 0], ["K", "4g", 0, 0.3337, 0], ["Bi", "2d", 0, 0.5, 0.5], ["Ac", "4h", 0, 0.1667, 0.5], ["Se", "4i", 0.2518, 0, 0.7196], ["Se", "8j", 0.2344, 0.3392, 0.7206]], "relaxed_in": "r²SCAN+rVV10", "before_relaxation": {"source": "a calculated one from the Alexandria database", "space_group": "C2/m", "cell": {"a": 7.78, "b": 13.478, "c": 8.172, "beta": 108.51}, "sites": [["K", "2a", 0, 0, 0], ["K", "4g", 0, 0.3349, 0], ["Bi", "2d", 0, 0.5, 0.5], ["Ac", "4h", 0, 0.1668, 0.5], ["Se", "4i", 0.2494, 0, 0.7153], ["Se", "8j", 0.2334, 0.3388, 0.7165]]}}, "notes_on_the_results": {"notes": ["Through its 6 Se, Bi shares edges with 6 Ac. Through its 6 Se, Ac shares edges with 3 Bi and 3 Ac. That count leaves out K.", "No moments survive from a start with parallel spins.", "The band gap is indirect, from a point near k = (0.22, 0, 0) to the zone-boundary point k = (0.5, 0.5, −0.5). The least direct gap lies at a point near k = (0, 0.67, 0). Here k is in the reciprocal axes of the conventional cell."]}, "run_times": {"relaxation_and_ground_state": ["The learned potential PET-MAD, first guess at the structure, which DFT may not use (12 atoms): 11 s on 4 vCPUs (AMD EPYC).", "r²SCAN+rVV10 single point, 2 runs (12 atoms, 3×3×3 k-mesh): 49 s and 2.1 min (spin-polarised) on 4 vCPUs (Intel Xeon).", "r²SCAN+rVV10 single point (12 atoms, 96 k-points): 44 s on 16 vCPUs (Intel Xeon).", "r²SCAN+rVV10 relaxation (12 atoms, 3×3×3 k-mesh, 5 steps): 86 s on 16 vCPUs (Intel Xeon).", "r²SCAN+rVV10 single point with band energies, 2 runs (12 atoms, 3×3×3 k-mesh): 15 s (bands at 81 k-points) and 36 s (bands at 58 k-points) on 16 vCPUs.", "r²SCAN+rVV10 single point with band energies (12 atoms, 3×3×3 k-mesh, bands at 15 k-points): 39 s on 4 vCPUs (Intel Xeon).", "r²SCAN+rVV10+SOC single point with band energies, 2 runs (12 atoms, 3×3×3 k-mesh): 92 s (bands at 13 k-points) and 21 min (with a search for the band edges over many further k-points) on 16 vCPUs (Intel Xeon).", "Together these used 7.0 vCPU-hours."]}}